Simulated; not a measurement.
{"formula": "Ca3SbP", "space_group": "Pmmn", "property": "infrared spectrum", "method": {"name": "r²SCAN+rVV10, from the harmonic vibrations at Γ and the Born charges, with the response to a field in r²SCAN", "program": "dft", "known_error": "In our tests of r²SCAN on 200 measured infrared and Raman lines of 41 crystals, half of the frequencies were within 1.6% and nine in ten within 7%, soft ones worst, but no intensity was compared with a measurement."}, "notes": ["By symmetry, the optical modes are 5Ag + B1g + 4B2g + 5B3g, seen in Raman spectra alone; 4B1u + 4B2u + 3B3u, seen in infrared spectra alone; and Au, seen in neither.", "Only a few kinds of bond are examined in naming a mode's motion, so it may also stretch others.", "The lines are at their harmonic, transverse frequencies. Stability away from Γ wasn't calculated. Intensities are areas, averaged over directions and for a mole of the formula as it's written. A relative one has the largest as 100, and is null where symmetry forbids the line. Brackets give the direction of the field that is absorbed. Only the main shares of the kinetic energy are given.", "The values leave out spin–orbit coupling.", "The remaining notes are on the crystal's structure and ground state.", "Without spin–orbit coupling, a narrow gap in r²SCAN+rVV10 of a compound of Sb, Te, Hg or Tl can be too wide as well as too narrow."], "structure": {"origin_choice": 2, "cell": {"a": 4.484, "b": 7.081, "c": 8.998}, "sites": [["Ca", "2a", 0.25, 0.25, 0.0741], ["Ca", "4e", 0.25, 0.0103, 0.6591], ["Sb", "2b", 0.25, 0.75, 0.1515], ["P", "2a", 0.25, 0.25, 0.3947]], "relaxed_in": "r²SCAN+rVV10", "starting_structure": "a calculated one from the Alexandria database"}, "values": {"infrared_active_lines": 11, "strongest_line_cm-1": 226, "its_intensity_km_per_mol": 660, "total_intensity_km_per_mol": 2363, "highest_polar_longitudinal_frequency_cm-1": 317, "lines": [{"frequency_cm-1": 32, "symmetry": "B2u (∥ b)", "relative_intensity": 25, "raman_active": false, "kinetic_energy": "Ca 79%, Sb 21%", "motion": "stretches Ca–Sb"}, {"frequency_cm-1": 60, "symmetry": "B3g", "relative_intensity": null, "raman_active": true, "kinetic_energy": "Sb 59%, Ca 39%", "motion": "stretches Ca–Sb"}, {"frequency_cm-1": 82, "symmetry": "Ag", "relative_intensity": null, "raman_active": true, "kinetic_energy": "Sb 84%"}, {"frequency_cm-1": 84, "symmetry": "B3g", "relative_intensity": null, "raman_active": true, "kinetic_energy": "Ca 76%, Sb 23%"}, {"frequency_cm-1": 93, "symmetry": "B2g", "relative_intensity": null, "raman_active": true, "kinetic_energy": "Sb 83%, Ca 16%"}, {"frequency_cm-1": 110, "symmetry": "B3u (∥ a)", "relative_intensity": 6, "raman_active": false, "kinetic_energy": "Ca 43%, Sb 35%, P 22%", "motion": "stretches Ca–Sb"}, {"frequency_cm-1": 114, "symmetry": "B2u (∥ b)", "relative_intensity": 4, "raman_active": false, "kinetic_energy": "Ca 54%, Sb 34%"}, {"frequency_cm-1": 119, "symmetry": "B1u (∥ c)", "relative_intensity": 24, "raman_active": false, "kinetic_energy": "Sb 48%, Ca 47%", "motion": "stretches Ca–Sb"}, {"frequency_cm-1": 128, "symmetry": "B2u (∥ b)", "relative_intensity": 9, "raman_active": false, "kinetic_energy": "Ca 97%"}, {"frequency_cm-1": 132, "symmetry": "B3g", "relative_intensity": null, "raman_active": true, "kinetic_energy": "Ca 80%, Sb 17%", "motion": "stretches Ca–Sb"}, {"frequency_cm-1": 135, "symmetry": "Au", "relative_intensity": null, "raman_active": false, "kinetic_energy": "Ca 100%"}, {"frequency_cm-1": 137, "symmetry": "B2g", "relative_intensity": null, "raman_active": true, "kinetic_energy": "Ca 71%, P 28%"}, {"frequency_cm-1": 162, "symmetry": "B1g", "relative_intensity": null, "raman_active": true, "kinetic_energy": "Ca 100%"}, {"frequency_cm-1": 179, "symmetry": "B3g", "relative_intensity": null, "raman_active": true, "kinetic_energy": "Ca 97%"}, {"frequency_cm-1": 192, "symmetry": "Ag", "relative_intensity": null, "raman_active": true, "kinetic_energy": "Ca 57%, P 29%"}, {"frequency_cm-1": 201, "symmetry": "Ag", "relative_intensity": null, "raman_active": true, "kinetic_energy": "Ca 100%"}, {"frequency_cm-1": 206, "symmetry": "B2g", "relative_intensity": null, "raman_active": true, "kinetic_energy": "Ca 74%", "motion": "stretches Ca–Sb"}, {"frequency_cm-1": 207, "symmetry": "B3u (∥ a)", "relative_intensity": 5, "raman_active": false, "kinetic_energy": "Ca 80%, Sb 19%", "motion": "stretches Ca–Sb"}, {"frequency_cm-1": 217, "symmetry": "Ag", "relative_intensity": null, "raman_active": true, "kinetic_energy": "Ca 81%, P 17%", "motion": "stretches Ca–Sb"}, {"frequency_cm-1": 223, "symmetry": "B1u (∥ c)", "relative_intensity": 0, "raman_active": false, "kinetic_energy": "Ca 90%", "motion": "stretches Ca–Sb"}, {"frequency_cm-1": 224, "symmetry": "B2g", "relative_intensity": null, "raman_active": true, "kinetic_energy": "P 59%, Ca 38%", "motion": "stretches Ca–P"}, {"frequency_cm-1": 226, "symmetry": "B3u (∥ a)", "relative_intensity": 100, "raman_active": false, "kinetic_energy": "P 65%, Ca 33%", "motion": "stretches Ca–P"}, {"frequency_cm-1": 241, "symmetry": "B2u (∥ b)", "relative_intensity": 78, "raman_active": false, "kinetic_energy": "P 74%, Ca 26%", "motion": "stretches Ca–P"}, {"frequency_cm-1": 250, "symmetry": "B3g", "relative_intensity": null, "raman_active": true, "kinetic_energy": "P 92%", "motion": "stretches Ca–P"}, {"frequency_cm-1": 257, "symmetry": "B1u (∥ c)", "relative_intensity": 75, "raman_active": false, "kinetic_energy": "Ca 53%, P 46%", "motion": "stretches Ca–P"}, {"frequency_cm-1": 274, "symmetry": "B1u (∥ c)", "relative_intensity": 32, "raman_active": false, "kinetic_energy": "Ca 65%, P 34%", "motion": "stretches Ca–P"}, {"frequency_cm-1": 276, "symmetry": "Ag", "relative_intensity": null, "raman_active": true, "kinetic_energy": "P 51%, Ca 49%", "motion": "stretches Ca–P"}]}, "ground_state": {"method": "r²SCAN+rVV10", "program": "dft", "energy_above_hull_meV_per_atom": 0, "magnetic_order": "none"}, "notes_on_the_results": {"notes": ["The Born charges, as means over directions and each element's atoms, are 2.14 for Ca, −3.02 for Sb and −3.41 for P. A line's dipole needn't follow from the mean Born charges, since their principal values run from 1.41 to 2.48 for Ca."]}, "run_times": {"this_property": ["r²SCAN+rVV10 finite-difference Γ-point phonons with their ground state, 2 runs (10 atoms): 63 s (90 k-points) and 5.0 min (320 k-points) on 16 vCPUs (Intel Xeon).", "r²SCAN DFPT permittivity and Born charges with their ground state (10 atoms, 90 k-points, further k-points of its own for the field's response): 56 s on 16 vCPUs (Intel Xeon).", "Together these used 1.9 vCPU-hours."]}}